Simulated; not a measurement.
{"formula": "Ba2TeSe3", "space_group": "Immm", "property": "Seebeck coefficient against doping and temperature", "of": {"carriers": "electrons"}, "method": {"name": "Boltzmann equation at a constant relaxation time, on HSE06's bands with spin–orbit coupling, as our own script fitted them to its levels and r²SCAN's", "program": "The DFT code and BoltzTraP2 26.3.1", "known_error": "In our tests on five undoped semimetals at 300 K, it had the wrong sign in two, and missed the measured coefficients by 8 to 79 μV/K, while it gave another, Fe₂VAl, a false gap of about 1 eV. In later tests with the DFT code on ScAs and WSi₂, whose bands overlap by over 1 eV, it had the right signs, and missed their small coefficients by up to 7 μV/K. Our only test on a doped crystal whose bands overlap by over 0.1 eV in r²SCAN was Cu₃SbSe₄, which is really a semiconductor, and there it missed measured coefficients by up to 370 μV/K. Our checks add no k-points between the lines that a note describes, so a value can occasionally be off by several times what they show, above all where many bands cross near an edge, as in a supercell."}, "notes": ["Each mass is that of one parabolic band with as many electrons and the same conductivity or Seebeck coefficient. Those are of the electrons alone, and count the undoped crystal's own among them. The Seebeck mass is null where no such band was found.", "While one sign of carrier conducts, the coefficient depends on how the relaxation time changes with energy, and not on its length. The second set of values has scattering in proportion to the density of states, which in doped crystals missed measurements by more, nearly always falling short, and sometimes had the wrong sign. Among undoped semimetals it had the measured sign in CoSi, NbP, NbAs, TaAs and ScAs, but on r²SCAN's bands not in Fe₂VAl.", "Doping only moves the Fermi level in the static crystal's bands, which is crude at 10²¹ per cm³. Phonon drag and polarons are left out, and whether the crystal can be so doped or so heated isn't calculated."], "caution": "Some of these results are doubtful; see the notes after them.", "values": {"net_doping_per_cm3": [1e+18, 1e+19, 1e+20, 1e+21], "seebeck_coefficient_microvolt_per_K": {"300 K": [0, 0, 1, null], "600 K": [-2, -2, -1, 0], "900 K": [-8, -8, -6, -2]}, "seebeck_coefficient_with_scattering_by_density_of_states_microvolt_per_K": {"300 K": [-4, -4, -3, -23], "600 K": [-13, -13, -12, -58], "900 K": [-32, -32, -32, -69]}, "seebeck_coefficient_by_axis_microvolt_per_K": {"a": {"300 K": [21, 21, 22, null], "600 K": [41, 42, 45, null], "900 K": [61, 61, 65, null]}, "b": {"300 K": [-1, -1, 0, null], "600 K": [-5, -5, -4, -2], "900 K": [-12, -12, -10, -5]}, "c": {"300 K": [null, null, null, null], "600 K": [null, null, null, null], "900 K": [null, null, null, null]}}, "conductivity_over_relaxation_time_1e18_per_ohm_m_s": {"300 K": [270, 270, 260, 260], "600 K": [260, 260, 260, 260], "900 K": [260, 260, 260, 260]}, "conductivity_over_relaxation_time_by_axis_1e18_per_ohm_m_s": {"a": {"300 K": [47, 47, 44, null], "600 K": [46, 46, 43, null], "900 K": [46, 45, 43, null]}, "b": {"300 K": [750, 750, 750, 750], "600 K": [740, 740, 740, 760], "900 K": [720, 720, 730, 760]}, "c": {"300 K": [null, null, null, null], "600 K": [null, null, null, null], "900 K": [null, null, null, null]}}, "undoped_seebeck_coefficient_microvolt_per_K": {"300 K": 0, "600 K": -2, "900 K": -8}, "undoped_seebeck_coefficient_with_scattering_by_density_of_states_microvolt_per_K": {"300 K": -4, "600 K": -13, "900 K": -32}, "undoped_seebeck_coefficient_by_axis_microvolt_per_K": {"a": {"300 K": 20, "600 K": 41, "900 K": 61}, "b": {"300 K": -1, "600 K": -5, "900 K": -12}, "c": {"300 K": null, "600 K": null, "900 K": null}}, "undoped_conductivity_over_relaxation_time_1e18_per_ohm_m_s": {"300 K": 270, "600 K": 260, "900 K": 260}, "undoped_conductivity_over_relaxation_time_by_axis_1e18_per_ohm_m_s": {"a": {"300 K": 47, "600 K": 46, "900 K": 46}, "b": {"300 K": 750, "600 K": 740, "900 K": 720}, "c": {"300 K": null, "600 K": null, "900 K": null}}, "undoped_carriers_of_each_sign_per_cm3": {"300 K": 8.2e+20, "600 K": 8.2e+20, "900 K": 8.3e+20}, "fermi_level_above_the_conduction_band_bottom_eV": {"300 K": [0.45, 0.45, 0.47, 0.7], "600 K": [0.45, 0.46, 0.48, 0.7], "900 K": [0.46, 0.46, 0.48, 0.72]}, "conductivity_mass_in_electron_masses": {"300 K": [0.098, 0.098, 0.1, 0.14], "600 K": [0.099, 0.099, 0.1, 0.14], "900 K": [0.1, 0.1, 0.1, 0.14]}, "seebeck_mass_in_electron_masses": {"300 K": [null, null, null, null], "600 K": [0.11, 0.11, null, null], "900 K": [0.15, 0.15, 0.14, 0.086]}, "highest_power_factor_over_relaxation_time_1e10_W_per_m_K2_s": {"300 K": null, "600 K": null, "900 K": 1.5}, "doping_at_that_power_factor_per_cm3": {"300 K": null, "600 K": null, "900 K": 1e+17}, "seebeck_coefficient_at_that_power_factor_microvolt_per_K": {"300 K": null, "600 K": null, "900 K": -8}, "overlap_of_these_bands_eV": 0.8}, "structure": {"cell": {"a": 4.34, "b": 5.388, "c": 17.029}, "sites": [["Ba", "4i", 0, 0, 0.3542], ["Te", "2a", 0, 0, 0], ["Se", "2d", 0.5, 0, 0.5], ["Se", "4i", 0, 0, 0.1656]], "relaxed_in": "r²SCAN+rVV10", "starting_structure": "a calculated one from the Alexandria database"}, "ground_state": {"method": "r²SCAN+rVV10", "program": "dft", "energy_above_hull_meV_per_atom": 43, "magnetic_order": "none"}, "notes_on_the_results": {"notes": ["The bands are r²SCAN's, corrected by a fit to HSE06's own levels at 64 k-points. Near the edges the fit misses a point that is left out of it by about 8 meV, on average.", "The bands have an overlap of 0.80 eV, against an overlap of 1.03 eV in r²SCAN with spin–orbit coupling. A narrow gap or an overlap can change much with the method, and these results with it. HSE06 was made self-consistent on a thin k-mesh, which can widen a narrow gap by about 0.05 eV.", "Within 0.3 eV of their bottom, the conduction bands have minima at a point near k = (0.17, 0.5, 0.5) (4 valleys). Here k is in the reciprocal axes of the conventional cell. Valleys with a barrier of under 15 meV between them count as one. Where two bands cross, the interpolation can make the crossing look like a valley.", "The sums count the calculated bands' states within 1.2 eV of the band edges, with BoltzTraP2's limit on the Fermi function's argument (fd._FD_XMAX) set to 60. For the second set, our script finds the mean squared velocity at each energy in bins of 0.005 meV, on up to eight randomly shifted k-meshes.", "BoltzTraP2 interpolated the bands from 1,301 k-points that symmetry leaves distinct, and misses further points in and around the overlap by about 5 meV. The crystal's lattice planes lie up to 8.5 Å apart, so each k-point near a band edge was put on a line of 16 across the zone, at right angles to those planes. As a check, the sums were repeated with lines of half as many, and with a Fourier series that is smoother from one line to the next, and on a coarser mesh of the interpolated bands, each time with other random shifts. That changes the given tables of Seebeck coefficients and conductivities by 5% or less, with a coefficient's size taken as at least 86 μV/K and at most 500. Any that it changes by over 5%, or doesn't give, is null, as is an axis's coefficient wherever its conductivity is. So is any mass or power factor that rests on one, or itself changes by over 10%, or whose best doping isn't settled. The values along an axis are null wherever it conducts under 2% as well as the best, since the fit's errors of a few meV can exceed the bands' own dispersion along it.", "If the real crystal has a gap, even HSE06 may leave it too narrow or closed, since the structure was relaxed without one, which can move the bonds that set it.", "The undoped crystal's own electrons and holes change the coefficient by 10 μV/K or more up to 10²⁰ per cm³ at 300 K, up to 10²⁰ at 600 K and up to 10²⁰ at 900 K, and the second set's often at heavier doping and lower temperature too. Those values, of which some even have their sign reversed, hang on the overlap, and on giving electrons and holes the same relaxation time.", "The undoped values hang on the overlap, and the coefficient above all on the assumption that electrons and holes have the same relaxation time.", "The values without an axis are for grains of all orientations side by side. It can conduct under 5% as well along a and along c as it does at best, so the coefficient there is of little use, and a few carriers of the other sign can set it.", "The highest power factor is sought among the dopings of 10¹⁷ to 10²¹ per cm³ that give the coefficient the carriers' own sign, and leave the Fermi level within 0.5 eV of the overlap. At 900 K it is still rising at one of those limits. At 900 K its coefficient is under 100 μV/K in size, so the carriers' own conduction of heat would leave a poor thermoelectric."]}, "run_times": {"this_property": ["r²SCAN single point, 2 runs (6 atoms): 12 s (64 k-points) and 17 s (480 k-points) on 4 vCPUs (AMD EPYC).", "r²SCAN single point with band energies (6 atoms, 240 k-points, bands at 220 k-points): 13 s on 16 vCPUs (AMD EPYC).", "r²SCAN+SOC single point with band energies, 10 runs (6 atoms, 288 k-points): from 12 s (bands at 8 k-points) to 39 s (bands at 127 k-points) on 16 vCPUs (Intel Xeon), summing to 4.8 min.", "Gaussian-process model of a hybrid's correction to the bands, 4 runs: 1 to 3 s each on 4 vCPUs (Intel Xeon), summing to 9 s.", "HSE06+SOC single point with band energies, 3 runs (6 atoms, 25 k-points, light settings): from 91 s (bands at 21 k-points) to 1.9 min (bands at 17 k-points) on 16 vCPUs (Intel Xeon), summing to 5.2 min.", "r²SCAN+SOC single point with band energies, 4 runs (6 atoms, 288 k-points): from 71 s (bands at 132 k-points) to 77 s (bands at 133 k-points) on 16 vCPUs (Intel Xeon), summing to 5.0 min.", "BoltzTraP2, band interpolation and Boltzmann transport, 4 runs (6 atoms, 5 bands): from 39 s to 86 s (both of those: 1,301 irreducible k-points) on 4 vCPUs (AMD EPYC), summing to 4.2 min.", "BoltzTraP2, band interpolation and search for valleys (6 atoms, 5 bands, 778 irreducible k-points): 35 s on 4 vCPUs (AMD EPYC).", "Together these used 4.4 vCPU-hours."]}}